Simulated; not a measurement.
{"film": "W", "face": "W(110)", "precursor": "W(C6H6)2", "co_reactants": ["CH3OH"], "abbreviations": {"C6H6": "benzene, C6H6"}, "about": "A calculated cycle of thermal atomic layer deposition (ALD), in growth on one face of the film itself, so it says nothing of nucleation on another material. Its values are calculated, and use a measurement only where they say so. The precursor and the process may never have been tried, and volatility wasn't calculated. * marks an adsorbed species, (g) a gas and (s) a solid. Formulas show which atoms are joined, and no multiple bonds.", "caveat": "In rev-vdW-DF2's tests of this slab with Cl, CO and an adatom, a finer k-mesh than the energies' moved an energy of adsorption by up to 0.04 eV (2.1%), a wider cell (where the site was the same) by 0.010 eV (0.5%), and more held layers by 0.02 eV (0.8%), where the percentages are of those energies' mean size.", "series": ["Thermal ALD on W(110) with CH3OH, in which the metal's precursor changes", "Thermal ALD on W(110) from W(C6H6)2, in which the co-reactant changes", "Thermal ALD from W(C6H6)2 and CH3OH, in which the film or its face changes"], "conditions": "W(C6H6)2 at 10 Pa for 2 s, then CH3OH at 100 Pa for 10 s, each followed by 5 s in vacuum.", "method": {"slab": "The slab was cut from the crystal at rev-vdW-DF2's lattice (a = 3.172 Å), and is 6.7 Å thick, with its lowest 50% of atoms held.", "dft": "Plane-wave PAW DFT in our DFT code. Each adsorbed fragment and each step was calculated alone on a slab about 11 to 14 Å wide. Learned potentials proposed poses and paths, and rev-vdW-DF2 gave the structures and the adsorbates' harmonic vibrations. r²SCAN+rVV10, optB88-vdW and RPBE are single points on those. optB88-vdW is close kin to rev-vdW-DF2, so their agreement shows little. RPBE has no dispersion, and can leave a molecule unbound on those structures, which acts as a false barrier to its landing, so its kinetics means little for bulky precursors.", "network": "The steps were listed by rule: the loss of each ligand, the scissions of small fragments, chosen transfers of H and of ligands, and the ways to volatile products. A step outside that list may be faster. A metal complex or silane that any of our cycles doses is taken only in the pose in which it lands, even where a step makes it on the face. Some have a form that is lower by 0.2 to about 2 eV, so such a step can be far too slow. A larger ligand breaks down only by the one or two routes that a rough search with the learned potential PET-MAD found easiest, and takes H in one order. That choice matters: for one Ru precursor, adding other cycles' carbon fragments cut the growth 7 to 600 times, and the precursor's own deposition thousands of times.", "rates": "Harmonic transition-state theory, on the adsorbates' own modes less a saddle's lowest, with those under 50 cm⁻¹ raised to that, and ideal gases with their full entropy. There's no tunnelling, and equivalent paths count once. Diffusion and a molecule's landing in its adsorbed state are assumed to have no barrier. An atom joins or leaves a solid, with no barrier, as a bare adatom. On a flat face a lone one usually lies well above the solid, so the last ligand may leave more easily at a real step or island. A metal atom can also do so with one of the face's O, as at a kink, and in a further run with one halogen. Either can give etching, which may or may not be real. Where DFT's layers of a compound film's own elements, or of Al or Zn, gather into islands, atoms also pass straight between those and the solids, which can speed etching as well as growth, though a step's values are a lone adatom's. Other atoms first have to leave theirs.", "simulation": "Our own mean-field rate equations, with 15 sites a nm² and nothing fitted to measurements, ran from the clean face for up to 100 cycles. Residues can go on building up for thousands, so even a growth that isn't marked as still changing may later fall, or stop. By-products never return, one with a metal, Si or B but no C or H leaves no faster than its vapour pressure in that functional allows (where it isn't also a reactant, and the calculated solids and 100 Pa of O2 can make it up; RPBE's is often many powers of ten above the others', and can give false etching), and the face keeps its structure. In a cycle, residues stay on top and block the face, and a solid that their chemical potentials favour is only noted. The precursor was also run by itself, on the steps that all its cycles on this face share, and once more with its metal's carbides, nitrides, oxides and phosphides free to grow and one atomic layer of the film within reach. Any carbon of its own can also become graphite, with no barrier, in a third such run, and in no other. In those three its own O, and its N except on a nitride, are crowded as its other fragments are. No other solid has a surface of its own, so the model can miss the growth of an oxide that ends a real window. The cycles ended sooner only where they repeated exactly, or were very slow to integrate. Any others are marked as still changing if their deposit varied by over 5% plus 0.005 atoms a nm² in the last 30, unless they swing. A swing's mean can depend on the time steps. Bare foreign adatoms that are under 1e-20 a site name no solid, unless the face also holds islands of them, or bare carbon chains.", "crowding": "A fragment's binding weakens as in DFT's layers of it, or of one with the same two or more atoms other than H, and steeply beyond the densest, which a small cell can make too sharp for a large ligand. Any other, and NH3, is raised by the layer's spreading pressure times its van der Waals footprint, and if it's volatile by at most its binding. Any attraction in DFT's layers is left out, unless single atoms gather into islands. A gas with a calculated vapour pressure counts as volatile above 1e-4 Pa, a sharp switch that can itself start or stop the growth. Only this cycle's own layers lend their curves, so another cycle on this face may crowd the same fragment differently. A molecule that may lie on top of the layer takes almost no room, so one that evaporates slowly can pile up past a layer. A metal complex's saddle is raised as its reactants are, and any other by the mean of its two sides. There are no hydrogen bonds between unlike species, so NH3 and H2O are hindered too much. In 5678 of our rev-vdW-DF2 calculations of a fragment or a saddle in a layer of another, made after this rule was chosen, the mean rise was 0.52 eV, and 0.80 eV by this rule, whose mean error was 0.50 eV (77% of the rises' mean size). 40% of those layers were of O, CO, Cl or F, and 75% on pure metals. A full layer can jam, since a step's products need their whole size in it, which can give a false lack of growth. Growth can be very sensitive to those sizes: making one residue 7% smaller cut one cycle's a hundredfold, and giving fragments that differ only in H their own sizes, in place of one, moved some onsets by over 200 K, in several functionals alike. The model also assumes that H crowds only H, that bare metal atoms crowd only each other, that a co-reactant's own O, N, halogen, Si, B, Al or Zn species crowd only each other (but for O beside a halide or oxide precursor), and that all the rest crowd each other. In DFT's layers those groups do crowd each other. The assumption stands in for a real layer's defects and for reactions on top of it, so the groups' amounts can add up to more than a real face holds. One further run has a single group. Where a layer was calculated in two cells, and its lone fragment binds more strongly in the wider one than in the narrower, that gain is left out, as is any smaller repulsion."}, "checks_against_measurements": ["This model missed our pass mark against published processes (70% of each outcome right, and temperatures within 50 K, better than guessing their median and 75% in order). So did an earlier version, whose cases guided its changes. It ran at its own doses, on flat faces, and is fitted to no case, but wasn't built blind to any. Growth counted, self-limited or not, at any temperature that the paper tried, unless one foreign solid stayed favoured. The figures are rev-vdW-DF2's. Its new cases are too few for a pass. Of 6 processes that grew the metal, it grew it in 3, but all of those are just old cases with one more dose. In 6 that grew an oxide or a nitride, it grew no metal, but nothing else either. For 7 precursors, its temperatures of decomposition were a mean 219 K from the published ones (42% of the absolute temperature; +162 K with its sign), or 120 K (23%; +40 K) if their carbon can become graphite, against 85 K for guessing their median. Many of the published ones are only upper bounds, and one is disputed. On the old cases, which are no test of the changes, it grew the metal in 19 of the 24 that did (RPBE in 4, and rev-vdW-DF2 in 2 if every adsorbate crowds every other), and wrongly in 3 of the 11 that didn't. It was off by 78 K (16%; +58 K) in 18 lowest reported temperatures of growth, against 47 K for guessing, and by 267 K (50%; +255 K) in 8 of decomposition, or 126 K (24%; +37 K) with graphite, against 86 K. Temperatures outside 50 to 650 °C count as those ends, and without graphite 9 of the 15 precursors didn't decompose below 650 °C. Most of the processes that grew the metal burn the ligands of Ru, Rh or Ir, and none confirms the model's growth from a chloride, or of a silicide or an aluminide.", "The model also missed our pass mark on published processes for Co, Cu, Ni, Pt, W and four nitrides, with no silicide or aluminide among them. They were listed beforehand, but the model was then changed after runs on closely related cycles, and a few weren't calculated. In rev-vdW-DF2 it grew the metal in 13 of 15 that did (7 if every adsorbate crowds every other, and 4 in RPBE), though two of those were only a Cu precursor's own decomposition. The count stayed at 13 until more of nitrogen's steps were added, which made it 14, but that came after these results had been seen, so the gain is no test. It grew the metal in just 2 of 12 more that had been set aside as poorer tests. It grew a conducting nitride in 2 of 10 that did, and only from 450 °C. Of 28 that gave an oxide, another nitride or nothing, it wrongly grew the conductor in 11 (4 with that crowding), and nothing in 14. With O₂ or O₃ as the only co-reactant, all 12 processes of Co, Cu, Ni and W really gave oxides, but it gave the metal in 7. It was off by a mean 122 K (23% of the absolute temperature; +89 K with its sign) in 11 lowest reported temperatures of growth, most of all on the nitrides, against 79 K for guessing their median. In 11 temperatures of decomposition, many only bounds and none on Cu or Ni, it was off by 264 K (51%; +264 K), or 135 K (26%; +84 K) with graphite, against 66 K. Those figures count as 650 °C the 2 that didn't grow below that, and the 7 that didn't decompose (1 with graphite).", "Against the tabulated enthalpies of 26 whole reactions of 12 precursors (halides, carbonyls and RuO₄), for each molecule of precursor, the mean absolute error was 1.57 eV (47% of the mean size) in rev-vdW-DF2, 1.59 (47%) in r²SCAN+rVV10, 1.94 (57%) in optB88-vdW and 1.76 (52%) in RPBE. Every one was too far uphill in every method, so the methods' spread doesn't show this error. VASP repeated three of them in all but RPBE, and was a further 0.05 to 0.36 eV uphill (2% to 13% of the error). In rev-vdW-DF2, 93 differences between them of over 0.3 eV (5.1 on average) were 15% off, and 95% had the right sign. So rev-vdW-DF2 missed our pass mark (0.5 eV and 15%). For 3 that burn two precursors' ligands, the mean absolute error was 5.53 eV (8.9% of the mean size) in rev-vdW-DF2, 4.46 (7.1%) in r²SCAN+rVV10, 5.67 (9.1%) in optB88-vdW and 4.88 (7.8%) in RPBE. So rev-vdW-DF2 missed our pass mark (the same).", "Against 15 barriers of small molecules on Ru, Rh, Ir and NiAl, derived from measurements (three are those of functionals that match molecular beams, one of them RPBE), the mean absolute error was 0.41 eV (46% of the mean size) in rev-vdW-DF2, 0.50 (55%) in r²SCAN+rVV10, 0.35 (39%) in optB88-vdW and 0.16 (18%) in RPBE. On average rev-vdW-DF2 put the 7 from the gas 0.56 eV (77%) too low, the 5 splittings on the surface 0.29 eV (31%) too low and the 3 recombinations 0.28 eV (22%) too high. In rev-vdW-DF2, 29 differences between them of over 0.2 eV (0.87 on average) were 58% off, and 86% had the right sign. So rev-vdW-DF2 missed our pass mark (0.2 eV and 25%, with differences under 50% off and 85% right in sign). RPBE met it. Trends between faces are barely tested. No measured case had a halogen, a precursor or a large ligand, or was on Mo or a silicide.", "Against 9 binding energies of H, O and small molecules on Ru, Rh and Ir, derived from measurements, the mean absolute error was 0.33 eV (29% of the mean size) in rev-vdW-DF2, 0.49 (43%) in r²SCAN+rVV10, 0.33 (29%) in optB88-vdW and 0.29 (25%) in RPBE. In rev-vdW-DF2, all of them were too strong. RPBE's error is mostly that of NH₃ and two alkanes, which it binds too weakly or not at all. In rev-vdW-DF2, 7 differences between them of over 0.2 eV (0.61 on average) were 25% off, and 100% had the right sign. So rev-vdW-DF2 missed our pass mark (0.2 eV and 25%, with differences under 50% off and 85% right in sign). Trends between faces are barely tested. No measured case had a halogen, a precursor or a large ligand, or was on Mo or a compound."], "this_network": {"fragments": 59, "steps": {"with a saddle": 81, "with an estimated top": 2}, "layers": 11}, "how_steps_are_given": "Each functional's list is the reaction energy and the barrier (electronic, in eV), and log10 of the rate constant per second at 200, 300 and 400 °C. All are for the bare face, and count from reactants that lie apart, so crowding changes them. A rate is the constant times each reactant's coverage, and a landing's is for one site at its dose's pressure. The bonds and the prefactor are rev-vdW-DF2's, and the prefactor goes with the electronic barrier at 300 °C. The lists of fastest steps rank only scissions, chosen transfers and desorption, and not additions or most other reverse steps, which may be faster.", "cycle": {"simulation": "rev-vdW-DF2's at 400 °C", "outcome": "no growth of W, with solid C favoured", "route": "A closed route for one unit of film, which doesn't run at any useful rate. It's pieced together from the commonest steps in any of that simulation's cycles, with a preference for taking up a co-reactant and for ordinary by-products.", "net": {"reaction": "W(C6H6)2(g) + 9 CH3OH(g) → W(s) + 9 CO(g) + 12 CH4(g)", "electronic energy, and free energy at 200, 300 and 400 °C with each gas at 1 bar, in eV": {"rev-vdW-DF2": [-1.02, -9.66, -11.2, -12.74], "r²SCAN+rVV10": [-0.99, -9.63, -11.18, -12.71], "optB88-vdW": [-1.83, -10.47, -12.02, -13.55], "RPBE": [-4.0, -12.64, -14.19, -15.72]}, "agreement": "The functionals agree on the sign at 300 °C, where they differ by up to 3.01 eV, or 25% of its mean size.", "by_other_methods": {"about": "Enthalpy at 298 K, partly from measurement. The gases and the solid's free atoms are in each method, in Gaussians, with rev-vdW-DF2's vibrations. The atoms condense by their elements' measured enthalpies of sublimation (CRC Handbook, 2000), and a compound forms from its elements in rev-vdW-DF2. It has no spin–orbit coupling, whose lowering of a heavy atom would put deposition further downhill. No rate or simulation uses it. Against the tabulated enthalpies of 12 reductions of gaseous halides and oxides by H₂, the mean absolute error was 0.46 eV (20% of the mean size) in ωB97M-V, 0.55 (23%) in ωB97M(2) and 0.35 (15%) in CCSD(T). So ωB97M-V missed our pass mark (0.5 eV and 15%). On the 26 reactions by which the slabs' methods were checked, the mean absolute error was 0.72 eV (21% of the mean size) in ωB97M-V, 0.85 (25%) in ωB97M(2) and 0.32 (9.4%) in CCSD(T). On the 3 that burn ligands, the mean absolute error was 1.68 eV (2.7% of the mean size) in ωB97M-V, 1.68 (2.7%) in ωB97M(2) and 0.32 (2.1%) in CCSD(T) (on the 1 that gave a value). No scored case had Rh or Ir.", "enthalpy_at_25_°C_eV": {"CCSD(T)": -4.97, "ωB97M-V": -5.14, "ωB97M(2)": -4.42}}}, "doses": [{"dose": "W(C6H6)2", "sum": "W(C6H6)2(g) → W(s) + 3 CH4(g) + 9/2 C2*", "steps": [{"step": "W(C6H6)2(g) → W(C6H6)2*", "rev-vdW-DF2": [-1.89, 0.0, 3.6, 3.6, 3.6], "r²SCAN+rVV10": [-2.2, 0.0, 3.6, 3.6, 3.6], "optB88-vdW": [-1.69, 0.0, 3.6, 3.6, 3.6], "RPBE": [-0.03, 0.0, 1.2, 1.1, 1.2]}, {"step": "W(C6H6)2* → W(cyclo[CCHCHCHCHCH])(C6H6)* + H*", "rev-vdW-DF2": [-4.67, 0.62, 7.3, 8.2, 8.9], "r²SCAN+rVV10": [-5.17, 0.58, 7.7, 8.6, 9.2], "optB88-vdW": [-4.54, 0.68, 6.7, 7.7, 8.4], "RPBE": [-3.76, 0.66, 7.0, 7.9, 8.6], "bonds_at_the_saddle": "C–H 1.58 Å", "log10_prefactor": 13.7}, {"step": "W(cyclo[CCHCHCHCHCH])(C6H6)* → W(C6H6)* + cyclo[CCHCHCHCHCH]*", "rev-vdW-DF2": [0.29, 0.99, 2.4, 4.4, 5.8], "r²SCAN+rVV10": [0.24, 1.16, 0.7, 3.0, 4.6], "optB88-vdW": [0.33, 0.84, 4.1, 5.8, 7.0], "RPBE": [0.33, 0.49, 7.8, 8.9, 9.6], "bonds_at_the_saddle": "W–C 3.14 Å", "log10_prefactor": 13.2}, {"step": "W(C6H6)* → W* + C6H6*", "rev-vdW-DF2": [-0.04, 0.43, 8.0, 8.9, 9.5], "r²SCAN+rVV10": [-0.08, 0.52, 6.9, 8.0, 8.8], "optB88-vdW": [-0.1, 0.33, 9.0, 9.7, 10.2], "RPBE": [-0.19, 0.36, 8.7, 9.5, 10.0], "bonds_at_the_saddle": "W–C 3.37 Å", "log10_prefactor": 12.6}, {"step": "C6H6* → cyclo[CCHCHCHCHCH]* + H*", "rev-vdW-DF2": [-0.04, 0.84, 5.8, 7.1, 8.1], "r²SCAN+rVV10": [-0.09, 5.1, 6.5, 7.6], "optB88-vdW": [-0.04, 0.87, 5.5, 6.9, 7.9], "RPBE": [-0.03, 0.89, 5.3, 6.7, 7.7], "bonds_at_the_saddle": "C–H 1.68 Å", "log10_prefactor": 14.5}, {"step": "cyclo[CCHCHCHCHCH]* → CHCHCHCHCCH*", "times": "2", "rev-vdW-DF2": [-1.36, 0.68, 6.4, 7.5, 8.3], "r²SCAN+rVV10": [-1.63, 0.62, 7.0, 8.0, 8.8], "optB88-vdW": [-1.19, 0.76, 5.5, 6.8, 7.7], "RPBE": [-1.3, 0.73, 5.8, 7.0, 7.9], "bonds_at_the_saddle": "C–C 1.99 Å", "log10_prefactor": 13.5}, {"step": "CHCHCHCHCCH* → CHCCHCHCCH* + H*", "times": "2", "rev-vdW-DF2": [-1.1, 0.47, 8.9, 9.7, 10.2], "r²SCAN+rVV10": [-1.24, 0.48, 8.9, 9.7, 10.2], "optB88-vdW": [-1.13, 0.5, 8.7, 9.5, 10.0], "RPBE": [-1.23, 0.54, 8.2, 9.1, 9.8], "bonds_at_the_saddle": "C–H 1.46 Å", "log10_prefactor": 13.9}, {"step": "CHCCHCHCCH* → CHCCHCHC* + CH*", "times": "2", "rev-vdW-DF2": [-0.09, 1.0, 3.0, 4.8, 6.1], "r²SCAN+rVV10": [-0.24, 0.99, 3.1, 4.9, 6.2], "optB88-vdW": [-0.05, 1.05, 2.4, 4.3, 5.7], "RPBE": [-0.01, 1.13, 1.5, 3.6, 5.0], "bonds_at_the_saddle": "C–C 2.05 Å", "log10_prefactor": 13.6}, {"step": "CHCCHCHC* → CCHCHC* + CH*", "times": "2", "rev-vdW-DF2": [-0.34, 0.93, 4.2, 5.8, 7.0], "r²SCAN+rVV10": [-0.53, 0.94, 4.1, 5.8, 6.9], "optB88-vdW": [-0.33, 0.95, 4.0, 5.7, 6.9], "RPBE": [-0.42, 0.95, 4.0, 5.7, 6.9], "bonds_at_the_saddle": "C–C 2.03 Å", "log10_prefactor": 14.0}, {"step": "CCHCHC* → CCHCC* + H*", "times": "2", "rev-vdW-DF2": [-0.03, 0.98, 3.6, 5.2, 6.4], "r²SCAN+rVV10": [-0.11, 1.03, 3.1, 4.8, 6.0], "optB88-vdW": [0.05, 1.07, 2.7, 4.5, 5.7], "RPBE": [0.05, 1.08, 2.6, 4.4, 5.6], "bonds_at_the_saddle": "C–H 1.41 Å", "log10_prefactor": 13.9}, {"step": "CCHCC* → CHC* + C2*", "times": "2", "rev-vdW-DF2": [-1.31, 0.26, 10.4, 10.8, 11.1], "r²SCAN+rVV10": [-1.62, 0.16, 11.5, 11.7, 11.9], "optB88-vdW": [-1.29, 0.31, 9.8, 10.4, 10.7], "RPBE": [-1.33, 0.33, 9.7, 10.2, 10.6], "bonds_at_the_saddle": "C–C 1.80 Å", "log10_prefactor": 13.1}, {"step": "CHC* → C2* + H*", "times": "2", "rev-vdW-DF2": [-0.15, 1.0, 3.8, 5.5, 6.7], "r²SCAN+rVV10": [-0.28, 1.04, 3.5, 5.2, 6.4], "optB88-vdW": [-0.13, 1.04, 3.5, 5.2, 6.4], "RPBE": [-0.12, 1.08, 3.0, 4.9, 6.1], "bonds_at_the_saddle": "C–H 1.61 Å", "log10_prefactor": 14.3}, {"step": "CH* → C* + H*", "rev-vdW-DF2": [0.11, 1.28, 0.6, 2.8, 4.4], "r²SCAN+rVV10": [0.01, 1.27, 0.7, 2.9, 4.4], "optB88-vdW": [0.17, 1.33, 0.1, 2.3, 4.0], "RPBE": [0.25, 1.32, 0.2, 2.5, 4.1], "bonds_at_the_saddle": "C–H 1.58 Å", "log10_prefactor": 14.1}, {"step": "CH* + H* → CH2*", "times": "3", "rev-vdW-DF2": [0.88, 1.07, 1.9, 3.9, 5.3], "r²SCAN+rVV10": [1.08, 1.17, 0.8, 3.0, 4.5], "optB88-vdW": [0.86, 1.09, 1.7, 3.7, 5.1], "RPBE": [0.92, 1.08, 1.8, 3.8, 5.2], "bonds_at_the_saddle": "C–H 1.46 Å", "log10_prefactor": 13.2}, {"step": "CH2* + H* → CH3*", "times": "3", "rev-vdW-DF2": [0.43, 1.01, 2.6, 4.5, 5.9], "r²SCAN+rVV10": [0.52, 1.14, 1.2, 3.4, 4.9], "optB88-vdW": [0.39, 1.0, 2.7, 4.6, 6.0], "RPBE": [0.39, 1.01, 2.6, 4.5, 5.9], "bonds_at_the_saddle": "C–H 1.69 Å", "log10_prefactor": 13.4}, {"step": "CH3* + H* → CH4*", "times": "3", "rev-vdW-DF2": [0.86, 1.56, -2.5, 0.6, 2.7], "r²SCAN+rVV10": [1.15, 1.82, -5.2, -1.7, 0.7], "optB88-vdW": [0.69, 1.47, -1.5, 1.3, 3.3], "RPBE": [0.42, 1.4, -0.8, 2.0, 3.9], "bonds_at_the_saddle": "C–H 1.50 Å", "log10_prefactor": 14.3}, {"step": "CH4* → CH4(g)", "times": "3", "rev-vdW-DF2": [0.12, 0.12, 11.3, 11.3, 11.3], "r²SCAN+rVV10": [0.15, 0.15, 11.0, 11.0, 11.1], "optB88-vdW": [0.15, 0.15, 10.9, 11.0, 11.0], "RPBE": [-0.07, 0.0, 13.0, 13.0, 12.7], "log10_prefactor": 12.4}, {"step": "2 C* → C2*", "times": "1/2", "rev-vdW-DF2": [-0.17, 1.71, -4.8, -1.7, 0.5], "r²SCAN+rVV10": [-0.07, 1.87, -6.5, -3.1, -0.7], "optB88-vdW": [-0.24, 1.65, -4.1, -1.1, 1.0], "RPBE": [-0.37, 1.5, -2.5, 0.2, 2.2], "bonds_at_the_saddle": "C–C 2.04 Å", "log10_prefactor": 13.4}, {"step": "W* → W(s)", "reaction_energy_eV": {"rev-vdW-DF2": -1.3, "r²SCAN+rVV10": -1.36, "optB88-vdW": -1.22, "RPBE": -1.2}}]}, {"dose": "CH3OH", "sum": "9 CH3OH(g) + 9/2 C2* → 9 CO(g) + 9 CH4(g)", "steps": [{"step": "CH3OH(g) → CH3OH*", "times": "9", "rev-vdW-DF2": [-0.9, 0.0, 5.2, 5.1, 5.1], "r²SCAN+rVV10": [-1.05, 0.0, 5.2, 5.1, 5.1], "optB88-vdW": [-0.92, 0.0, 5.2, 5.1, 5.1], "RPBE": [-0.32, 0.0, 4.8, 4.4, 4.2]}, {"step": "CH3OH* → CH3O* + H*", "times": "9", "rev-vdW-DF2": [-1.48, 0.32, 10.9, 11.2, 11.4], "r²SCAN+rVV10": [-1.67, 0.31, 10.9, 11.2, 11.4], "optB88-vdW": [-1.46, 0.37, 10.3, 10.7, 11.0], "RPBE": [-1.22, 0.47, 9.3, 9.9, 10.3], "bonds_at_the_saddle": "O–H 1.19 Å", "log10_prefactor": 14.0}, {"step": "CH3O* → CH3* + O*", "times": "9", "rev-vdW-DF2": [-1.65, 1.12, 2.7, 4.7, 6.1], "r²SCAN+rVV10": [-1.87, 1.24, 1.5, 3.6, 5.2], "optB88-vdW": [-1.54, 1.11, 2.9, 4.8, 6.1], "RPBE": [-1.54, 1.08, 3.1, 5.0, 6.3], "bonds_at_the_saddle": "C–O 1.98 Å", "log10_prefactor": 14.5}, {"step": "C2* → 2 C*", "times": "9/2", "rev-vdW-DF2": [0.17, 1.89, -6.3, -2.8, -0.4], "r²SCAN+rVV10": [0.07, 1.94, -6.9, -3.3, -0.8], "optB88-vdW": [0.24, 1.89, -6.3, -2.8, -0.4], "RPBE": [0.37, 1.86, -6.0, -2.6, -0.2], "bonds_at_the_saddle": "C–C 2.04 Å", "log10_prefactor": 13.8}, {"step": "CH3* + H* → CH4*", "times": "9", "values": "as above"}, {"step": "CH4* → CH4(g)", "times": "9", "values": "as above"}, {"step": "C* + O* → CO*", "times": "9", "rev-vdW-DF2": [1.85, 2.49, -13.0, -8.4, -5.2], "r²SCAN+rVV10": [2.06, 2.76, -15.9, -10.8, -7.2], "optB88-vdW": [1.81, 2.45, -12.6, -8.0, -4.9], "RPBE": [1.53, 2.36, -11.6, -7.2, -4.2], "bonds_at_the_saddle": "C–O 1.88 Å", "log10_prefactor": 13.5}, {"step": "CO* → CO(g)", "times": "9", "rev-vdW-DF2": [2.05, 2.05, -5.1, -1.4, 1.2], "r²SCAN+rVV10": [2.33, 2.33, -8.1, -3.9, -1.0], "optB88-vdW": [1.95, 1.95, -4.0, -0.5, 1.9], "RPBE": [1.52, 1.52, 0.5, 3.2, 5.1], "log10_prefactor": 16.6}]}]}, "competing_reactions": {"fastest_steps_of_each_reactant_and_ligand": {"W(C6H6)2*": [{"step": "W(C6H6)2* → W(cyclo[CCHCHCHCHCH])(C6H6)* + H*", "values": "as above"}, {"step": "W(C6H6)2* → W(C6H6)* + C6H6*", "note": "Its top isn't a converged saddle, but is held where a learned potential's was.", "rev-vdW-DF2": [-4.34, 2.4, 4.0, 5.1], "r²SCAN+rVV10": [-4.84, 0.85, 3.0, 4.5, 5.5], "optB88-vdW": [-4.17, 0.89, 2.6, 4.1, 5.2], "RPBE": [-3.4, 0.77, 3.9, 5.2, 6.2], "log10_prefactor": 12.0}, {"step": "W(C6H6)2* → W(C6H6)2(g)", "rev-vdW-DF2": [1.89, 1.89, -4.3, -0.8, 1.7], "r²SCAN+rVV10": [2.2, 2.2, -7.7, -3.6, -0.7], "optB88-vdW": [1.69, 1.69, -2.2, 1.0, 3.2], "RPBE": [0.03, 0.03, 13.0, 13.1, 13.1], "log10_prefactor": 15.8}], "CH3OH*": [{"step": "CH3OH* → CH3O* + H*", "values": "as above"}, {"step": "CH3OH* → CH3OH(g)", "rev-vdW-DF2": [0.9, 0.9, 7.2, 8.7, 9.7], "r²SCAN+rVV10": [1.05, 1.05, 5.6, 7.4, 8.6], "optB88-vdW": [0.92, 0.92, 7.0, 8.5, 9.6], "RPBE": [0.32, 0.32, 13.0, 13.1, 13.1], "log10_prefactor": 16.6}, {"step": "CH3OH* → CH2OH* + H*", "rev-vdW-DF2": [-0.6, 0.72, 5.8, 6.8, 7.6], "r²SCAN+rVV10": [-0.8, 0.72, 5.8, 6.9, 7.6], "optB88-vdW": [-0.48, 0.82, 4.7, 6.0, 6.9], "RPBE": [-0.35, 3.8, 5.2, 6.2], "bonds_at_the_saddle": "C–H 1.46 Å", "log10_prefactor": 13.2}], "C6H6*": [{"step": "C6H6* → cyclo[CCHCHCHCHCH]* + H*", "values": "as above"}, {"step": "C6H6* → CHCHCHCHCHCH*", "rev-vdW-DF2": [-0.45, 0.97, 3.1, 4.8, 6.0], "r²SCAN+rVV10": [-0.64, 0.99, 2.8, 4.6, 5.8], "optB88-vdW": [-0.32, 1.0, 2.7, 4.5, 5.7], "RPBE": [-0.34, 1.0, 2.7, 4.4, 5.7], "bonds_at_the_saddle": "C–C 1.96 Å", "log10_prefactor": 13.3}, {"step": "C6H6* → C6H6(g)", "rev-vdW-DF2": [2.53, 2.53, -10.4, -5.7, -2.4], "r²SCAN+rVV10": [2.95, 2.95, -14.9, -9.3, -5.5], "optB88-vdW": [2.29, 2.29, -7.8, -3.5, -0.6], "RPBE": [0.97, 0.97, 6.2, 8.0, 9.3], "log10_prefactor": 16.6}]}, "the_precursor_alone": {"about": "One dose and purge of the precursor on the clean face at 400 °C, in rev-vdW-DF2's simulation.", "gases_given_off_less_taken_up_per_nm2": {"H2(g)": 7.0, "W(C6H6)2(g)": -1.5, "C6H6(g)": 0.73}, "left_on_each_nm2": {"C2*": 7.0}, "one_of_its_routes": "W(C6H6)2(g) → W(s) + C6H6(g) + 3 H2(g) + 3 C2*", "steps": [{"step": "W(C6H6)2(g) → W(C6H6)2*", "values": "as above"}, {"step": "W(C6H6)2* → W(cyclo[CCHCHCHCHCH])(C6H6)* + H*", "values": "as above"}, {"step": "W(cyclo[CCHCHCHCHCH])(C6H6)* → W(C6H6)* + cyclo[CCHCHCHCHCH]*", "values": "as above"}, {"step": "W(C6H6)* → W* + C6H6*", "values": "as above"}, {"step": "C6H6* → C6H6(g)", "values": "as above"}, {"step": "cyclo[CCHCHCHCHCH]* → CHCHCHCHCCH*", "values": "as above"}, {"step": "CHCHCHCHCCH* → CHCCHCHCCH* + H*", "values": "as above"}, {"step": "CHCCHCHCCH* → CHCCHCHC* + CH*", "values": "as above"}, {"step": "CHCCHCHC* → CCHCHC* + CH*", "values": "as above"}, {"step": "CCHCHC* → CCHCC* + H*", "values": "as above"}, {"step": "CCHCC* → CHC* + C2*", "values": "as above"}, {"step": "CHC* → C2* + H*", "values": "as above"}, {"step": "CH* → C* + H*", "times": "2", "values": "as above"}, {"step": "2 C* → C2*", "values": "as above"}, {"step": "2 H* → H2*", "times": "3", "rev-vdW-DF2": [1.03, 1.07, 2.5, 4.6, 6.0], "r²SCAN+rVV10": [1.21, 1.23, 0.6, 3.0, 4.8], "optB88-vdW": [1.0, 1.05, 2.8, 4.7, 6.1], "RPBE": [1.01, 1.06, 2.7, 4.7, 6.1], "bonds_at_the_saddle": "H–H 1.05 Å", "log10_prefactor": 14.0}, {"step": "H2* → H2(g)", "times": "3", "rev-vdW-DF2": [0.43, 0.43, 10.3, 11.0, 11.5], "r²SCAN+rVV10": [0.58, 0.58, 8.8, 9.7, 10.4], "optB88-vdW": [0.37, 0.37, 11.0, 11.5, 11.9], "RPBE": [0.25, 0.25, 12.2, 12.6, 12.8], "log10_prefactor": 14.8}, {"step": "W* → W(s)", "values": "as above"}]}, "by_thermodynamics": {"about": "Each reactant's most favourable overall reaction by itself or with the film, whatever its rate, among the calculated solids and this network's gases, by rev-vdW-DF2's free energy at 300 °C.", "W(C6H6)2": {"reaction": "11 W(s) + W(C6H6)2(g) → 12 WC(s) + 6 H2(g)", "electronic energy, and free energy at 200, 300 and 400 °C with each gas at 1 bar, in eV": {"rev-vdW-DF2": [-8.59, -12.39, -12.88, -13.36], "r²SCAN+rVV10": [-8.09, -11.89, -12.38, -12.86], "optB88-vdW": [-8.11, -11.91, -12.4, -12.88], "RPBE": [-4.4, -8.21, -8.69, -9.18]}, "agreement": "The functionals agree on the sign at 300 °C, where they differ by up to 4.19 eV, or 36% of its mean size."}, "CH3OH": {"reaction": "1.362 W(s) + CH3OH(g) → 0.02128 W17O47(s) + WC(s) + 2 H2(g)", "electronic energy, and free energy at 200, 300 and 400 °C with each gas at 1 bar, in eV": {"rev-vdW-DF2": [-1.29, -1.99, -2.04, -2.11], "r²SCAN+rVV10": [-1.2, -1.9, -1.96, -2.02], "optB88-vdW": [-1.41, -2.11, -2.16, -2.23], "RPBE": [-0.6, -1.29, -1.35, -1.41]}, "agreement": "The functionals agree on the sign at 300 °C, where they differ by up to 0.81 eV, or 43% of its mean size."}}, "decomposition_in_the_gas": {"method": "Single points in Gaussian bases in our DFT code, on PBE0-D3(BJ) structures, for the single steps that a search with the learned potential OrbMol-v2 found likeliest. Saddles have transition-state theory's rates, and bonds that break without one a ceiling, from rejoining at every collision. The rates are for 10 Pa of the vapour in 100 Pa of N2, and are forward ones alone, so less is lost where the products rejoin. Surfaces, chains and routes of several steps aren't counted, and can be far faster. Against 5 measured rates of silanes' and aluminium alkyls' eliminations at high pressure, the rates were off by a mean factor of 18.1 in ωB97M-V, 19.8 in PBE0-D3(BJ) and 86.0 in r²SCAN-D4. As free-energy barriers, in ωB97M-V, 8 differences between them of over 0.2 eV (0.68 on average) were 29% off, and 100% had the right sign. So ωB97M-V missed our pass mark (tenfold, with differences under 50% off and 85% right in sign). No transition metal's rate was checked, nor the slowing at low pressure. These rates aren't in the simulation.", "W(C6H6)2": {"fastest_at_400_°C": "W(C6H6)2 → W(C6H6) + C6H6", "log10 of a ceiling on the calculated channels' forward rate per second at 200, 300 and 400 °C": {"ωB97M-V": [-22.9, -15.5, -10.2], "PBE0-D3(BJ)": [-22.8, -15.4, -10.2], "r²SCAN-D4": [-22.5, -15.1, -10.0], "ωB97M(2)": [-27.0, -18.9, -13.1]}}, "CH3OH": {"fastest_at_400_°C": "CH3OH → CH3 + OH", "log10 of a ceiling on the calculated channels' forward rate per second at 200, 300 and 400 °C": {"ωB97M-V": [-27.2, -20.1, -15.0], "PBE0-D3(BJ)": [-26.3, -19.3, -14.4], "r²SCAN-D4": [-24.5, -17.9, -13.2], "ωB97M(2)": [-27.5, -20.3, -15.2], "CCSD(T)": [-26.8, -19.7, -14.8]}}}}, "simulated_growth": {"about": "Simulated every 25 °C. Growth is the metal's atoms a nm² in the last cycle, and counts from 0.15. It's unlimited, as in chemical vapour deposition, if it's over 30 or if a dose of the precursor by itself still deposits over a quarter as much after 200 to 1,900 s of it, on the shared steps, which lack any traps or routes that this cycle's add. That deposit may then still be changing, by tenfold or more. What one reactant deposits otherwise is named at about that share, and etching is a net loss of the metal. Such rates assume an endless supply of gas. Self-limited growth needn't be saturated, since the cycle may clear the residues that stop a reactant by itself. A window is where growth is self-limited, the metal's share of the deposit is within 9 at.% of the film's, the precursor doesn't go on depositing with its residues, and no foreign solid is named. One is named only if it's favoured at the end of every dose (in unlimited growth, of the precursor's), among the elements and the incomplete set of compounds, nearly all binary, that were calculated. The face also has to hold over one atom a nm² of each of its foreign elements, even if only in whole ligands, so a solid may be favoured within a window too. Of several, the one that gains most for each of its atoms is named, though another may be more stable. All four functionals put every checked deposition from a halide, a carbonyl or RuO4 too far uphill, by about half of its enthalpy's mean size, so a lack of growth, or etching, may be false even where they agree.", "doubt": "The precursor's carbon has no sink in the model's main runs, so any that stays shuts the face, and limits the growth by assumption. A lack of deposition by the precursor alone, or a window's upper end, is therefore no sign that it's stable. In the other limit, if its carbon can also become graphite with no barrier, which may be too easy, the precursor alone first goes on depositing at 200 °C in rev-vdW-DF2. Only bare C atoms and chains become graphite, so any other fragments can jam the face, and delay that by over 100 K. Near or below the simulated amounts of O*, DFT's layers rebuild the face or react, so their saturation is unsure, and a real face may go on reacting.", "rev-vdW-DF2": {"outcomes": {"50 to 600 °C": "no growth of W, with solid C favoured", "625 to 650 °C": "no growth of W, with solid WC favoured"}, "°C": [100, 150, 200, 250, 300, 350, 400], "W in a cycle": [0, 0, 0, 0, 0, 0, 0], "W from the precursor alone, with no sink for its carbon": [0, 0, 0, 0, 0, 0, 0], "W from the precursor alone, if its residues can form solids, and its carbon graphite, with no barrier": [0, 0, 3.9, 260, 720, 500, 290], "C left in broken ligands by its first dose": [8.3, 8.3, 8.3, 15, 14, 14, 14], "at_400_°C_where_the_cycles_give_no_growth": {"left_on_each_nm2": {"C2*": 7.0}}}, "r²SCAN+rVV10": {"outcomes": {"50 to 650 °C": "no growth of W, with solid C favoured"}, "°C": [100, 150, 200, 250, 300, 350, 400], "W in a cycle": [0, 0, 0, 0, 0, 0, 0], "W from the precursor alone, with no sink for its carbon": [0, 0, 0, 0.021, 0, 0, 0], "W from the precursor alone, if its residues can form solids, and its carbon graphite, with no barrier": [0, 0, 0.024, 1.6, 90, 140, 100], "C left in broken ligands by its first dose": [8.3, 8.3, 8.3, 12, 13, 14, 14], "at_400_°C_where_the_cycles_give_no_growth": {"left_on_each_nm2": {"C2*": 7.0}}}, "optB88-vdW": {"outcomes": {"50 to 650 °C": "no growth of W, with solid C favoured"}, "°C": [100, 150, 200, 250, 300, 350, 400], "W in a cycle": [0, 0, 0, 0, 0, 0, 0], "W from the precursor alone, with no sink for its carbon": [0, 0, 0, 0, 0, 0, 0], "W from the precursor alone, if its residues can form solids, and its carbon graphite, with no barrier": [0, 1.4, 15, 140, 180, 120, 79], "still_changing_in_the_last_cycle": "575 °C", "C left in broken ligands by its first dose": [8.3, 14, 14, 14, 13, 13, 13], "at_400_°C_where_the_cycles_give_no_growth": {"left_on_each_nm2": {"C2*": 7.0, "O*": 0.86}}}, "RPBE": {"outcomes": {"50 to 650 °C": "no growth of W, with solid WC favoured"}, "°C": [100, 150, 200, 250, 300, 350, 400], "W in a cycle": [0, 0, 0, 0, 0, 0, 0], "W from the precursor alone, with no sink for its carbon": [0, 0, 0, 0, 0, 0, 0.0057], "W from the precursor alone, if its residues can form solids, and its carbon graphite, with no barrier": [0, 0, 0, 0, 0, 0, 0.0057], "C left in broken ligands by its first dose": [0, 0, 0, 0.0078, 0.019, 0.04, 0.078], "at_400_°C_where_the_cycles_give_no_growth": {"left_on_each_nm2": {"O*": 9.7, "C2*": 5.7, "C*": 0.064}, "most_limiting_step": "C* + O* → CO*, in the dose and purge of CH3OH. Its barrier on the bare face is 2.36 eV. Made ten times faster both ways, it raises the growth a few cycles later from 0.00067 to 0.002, the most of 3 tried that pile up no residue. Over the last 20 of 200 more cycles the mean growth is 0.00086 with that haste, and 0.0003 without."}}, "rev-vdW-DF2, if every adsorbate crowds every other": {"50 to 175 °C": "no growth of W, with solid WC favoured", "200 to 475 °C": "no growth of W, with solid C favoured", "500 to 650 °C": "no growth of W, with solid WC favoured"}}, "one_simulated_cycle": {"about": "Cycle 100 of rev-vdW-DF2's simulation at 400 °C, on each nm². Only the largest amounts are given.", "doses": [{"dose": "W(C6H6)2", "gases_given_off_less_taken_up": {}, "left_after_its_purge": {"C2*": 7.0}}, {"dose": "CH3OH", "gases_given_off_less_taken_up": {}, "left_after_its_purge": {"C2*": 7.0}}]}, "simulated_window_up_to_400_°C": {"rev-vdW-DF2": "none", "r²SCAN+rVV10": "none", "optB88-vdW": "none", "RPBE": "none", "agreement": "No functional has one.", "rev-vdW-DF2, if every adsorbate crowds every other": "none"}}